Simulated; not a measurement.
{"formula": "YMgInS4", "space_group": "Imma", "property": "point defect", "of": {"defect": "F on S's site", "site": ["S", "8i", 0.2446, 0.25, 0.0089]}, "method": {"name": "HSE06 supercell at one k-point, with the atoms held where r²SCAN left them after a search in PBEsol, and corrected for its size", "program": "VASP 6.6.1, with our DFT code for the band gap and the permittivities, and pydefect 0.10.1 for the correction"}, "notes": ["Charges from +1 to −1 were calculated, in a supercell of 56 atoms whose images lie 11.0 Å apart. There, at one mean-value k-point, away from Γ, VASP relaxed twelve defect structures with PBEsol, and then, with r²SCAN, the best at each charge that the defect held. A relaxation stops, often at its first step in the second functional, once it is predicted to gain under 4 meV more in the first or 8 meV in the second, and that gain is counted. One that runs out of steps may have up to 50 meV left. The size correction (after Kumagai and Oba) uses a static permittivity of 12.4 to 12.7 by axis. Of two sites it is on the one that is lowest at a charge of +1, by 0.53 eV in PBEsol. Its other charges were started only there, and on another site its levels may differ.", "Only the nearest neighbours are listed, so longer bonds may be left out.", "A shallow level's depth isn't the hybrid's own, since the model takes its mass and permittivity from the study in r²SCAN.", "The remaining notes are on the crystal's structure and ground state.", "The gap in r²SCAN is typically 20 to 30% too narrow, by our tests."], "values": {"host_band_gap_eV": 1.72, "stable_charges": [1, 0], "transition_levels": [{"charges": "+1/0", "above_valence_band_eV": 1.7, "below_conduction_band_eV": 0.02, "kind": "shallow donor"}]}, "structure": {"cell": {"a": 7.718, "b": 7.772, "c": 10.917}, "sites": [["Y", "4a", 0, 0, 0], ["Mg", "4c", 0.25, 0.25, 0.25], ["In", "4e", 0, 0.25, 0.6317], ["S", "8h", 0, 0.0213, 0.2485], ["S", "8i", 0.2446, 0.25, 0.0089]], "relaxed_in": "r²SCAN", "starting_structure": "a calculated one from the Alexandria database"}, "ground_state": {"method": "r²SCAN", "program": "our DFT code", "energy_above_hull_meV_per_atom": 28, "magnetic_order": "none"}, "notes_on_the_results": {"notes": ["VASP then ran HSE06 on four of the defect's structures and on the perfect cell, with the atoms held. Those are the states that were stable in r²SCAN or might become so, and the hybrid hasn't tested any other charge. The valence-band top is the perfect cell's highest level, moved by r²SCAN's step from its k-point to the true top, and the gap of 1.7 eV is HSE06's by our DFT code.", "As the Fermi level rises through the gap, the defect's charge goes from +1 to 0. (+1/0) is shallow: no deeper state of its electron was found, and a hydrogen-like model with a calculated band mass of 0.23 free-electron masses binds it by roughly 0.02 eV. No negative state was found to be stable in the gap (though the crossing (+1/−1) lies only 0.30 eV inside the conduction band).", "Counting from the valence-band top, the study from r²SCAN's energies, in the same gap, has (+1/0) shallow, about 0.02 eV from the conduction-band bottom by a hydrogen-like model.", "At a charge of +1, it has 1 Mg at 2.23 Å and 2 Y at 2.30 Å, where S had 1 In at 2.50 Å, 1 Mg at 2.63 Å and 2 Y at 2.71 Å (of which 1 In is now 4.14 Å away), and lies 0.8 Å off the site, and one In atom has moved 0.8 Å away from the defect's site."], "on_the_method": {"known_error": "Twenty donors' levels were 0.13 eV from measured ones on average, but the eight deeper than 0.1 eV were 0.3 off and the worst 1.2."}}, "run_times": {"this_property": ["Our DFT code, r²SCAN single point (14 atoms, 3×3×3 k-mesh): 11 s on 4 vCPUs (Intel Xeon).", "Our DFT code, HSE06 single point (14 atoms, 48 k-points): 53 s on 16 vCPUs (Intel Xeon).", "Our DFT code, r²SCAN single point with band energies (14 atoms, 4×4×4 k-mesh, bands at 4 k-points): 18 s on 4 vCPUs (Intel Xeon).", "Our DFT code, r²SCAN DFPT Γ-point phonons, permittivity and Born charges with their ground state (14 atoms, 4×4×4 k-mesh, 5×5×5 k-mesh for the density and further k-points of its own for the field's response): 68 s on 16 vCPUs (AMD EPYC).", "pydefect, finite-size charge corrections, 13 runs: 2 s each on 4 vCPUs (Intel Xeon), summing to 26 s.", "Its runs, timed or not, include those on the perfect crystal, and the semilocal search for the defect's structures."]}}